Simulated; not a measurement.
{"material": "amorphous Ga₀.₆Ca₀.₄O₁.₁₁N₀.₁₂ on GaN", "family": "amorphous insulators on GaN and silicon carbide", "design": {"channel": "GaN", "host": "Ga", "guest": "Ca", "share": 0.4, "nitrogen": 0.1}, "what": "one periodic stack of amorphous Ga₀.₆Ca₀.₄O₁.₁₁N₀.₁₂ and GaN(0001), with two interfaces", "formula": "Ca23Ga154H18N128O71", "method": "Quenched from the melt with the learned potential PET-MAD, and partly relaxed in r²SCAN with the channel's inner planes held. The barriers use this stack's line-up, HSE06 edges for the channel, and dielectric-dependent PBE0 edges for the vibrating glass. The channel is two mirrored halves, whose backs are capped with hydrogen and face each other across a gap.", "check_against_measurements": {"summary": "Barriers for holes were compared with 18 photoemission values from three groups, mostly of simple oxides on GaN. A change of insulator within one group's values was 0.63 eV off, against 1.03 eV for predicting no change, but among the metal oxides alone it was hardly better than predicting no change. Barriers for electrons failed the same check (1.6 eV off, no better than no change), and oxynitrides, the interface's own dipole and the other properties are unchecked.", "properties": {"barrier for holes": {"bar": "missed, with an error in a change of 0.63 eV, where 0.5 was allowed and predicting no change gives 1.03", "least_change_taken_as_resolved": "0.65 eV"}}, "failed": {"barrier for electrons": "an error in a change of 1.63 eV, against a bar of 0.50 and 1.60 for predicting no change"}}, "known_limit": "Against 12 measured cases on GaN and SiC, ten of this method's conduction edges were within about 0.8 eV, as often high as low. MgO's was about 3 eV too low, and that of an oxide of Al and Ti 1.5 eV too high. So a change in the barrier for electrons between insulators was no better than predicting none.", "caveats": ["By our own rule, a cell is partly crystallised if its cations' strongest Bragg peak is over half a perfect crystal's. Glassy ones have 0.15 to 0.4 of it, and some lie between.", "The hybrid's gaps of these glasses can miss those of real films by about 2 eV either way. Silica's is 9.9 eV against a measured 8.9 (Afanas'ev and Stesmans, 2000), and MgO's barriers on GaN are 2.3 eV for holes and 0.1 for electrons, against a measured 1.2 and 2.8 (Supardan and colleagues, 2019)."], "against_photoemission": "This very pair wasn't compared. In the check's Ga₂O₃ on GaN, the insulator's conduction edge over the channel's valence edge is 0.38 eV below one group's measured value, and the barrier for holes is within 0.1 eV of one group's measured value. Nitrogen moves the valence edge, and this design may miss by another amount.", "quench_ps": 13.8, "partly_crystallised": false, "strongest_bragg_peak_of_the_cations": 0.227, "barriers_ev": {"electrons": 0.346, "holes": 1.011}, "r2scan_gap_at_one_k_point_ev": 2.089, "largest_force_left_ev_angstrom": 0.012, "structure_from_learned_potential": {"lattice_angstrom": [[9.567, 5.524, 0.0], [-9.567, 5.524, 0.0], [0.0, 0.0, 49.521]], "sites_fractional": [["Ga", 0.9923, 0.489, 0.5685], ["Ga", 0.1592, 0.8228, 0.567], ["Ga", 0.0111, 0.0048, 0.5657], ["Ga", 0.1607, 0.3339, 0.5662], ["Ga", 0.3266, 0.6641, 0.5692], ["Ga", 0.3322, 0.1684, 0.5671], ["Ga", 0.4949, 0.4982, 0.5575], ["Ga", 0.6542, 0.826, 0.567], ["Ga", 0.4921, 0.0018, 0.5686], ["Ga", 0.6678, 0.3481, 0.5669], ["Ga", 0.8337, 0.6728, 0.565], ["Ga", 0.83, 0.1612, 0.5692], ["N", 0.1601, 0.6565, 0.5537], ["N", 0.3265, 0.9989, 0.5543], ["N", 0.1704, 0.1729, 0.5528], ["N", 0.3288, 0.5003, 0.5533], ["N", 0.4929, 0.8349, 0.5546], ["N", 0.4969, 0.3316, 0.5525], ["N", 0.6628, 0.6657, 0.5522], ["N", 0.8312, 0.993, 0.5553], ["N", 0.6639, 0.1717, 0.5563], ["N", 0.834, 0.5055, 0.5529], ["N", 0.0005, 0.8354, 0.5527], ["N", 0.9925, 0.325, 0.5533], ["Ga", 0.1654, 0.6648, 0.5148], ["Ga", 0.3324, 0.9993, 0.5148], ["Ga", 0.1674, 0.1676, 0.5139], ["Ga", 0.3299, 0.5005, 0.5133], ["Ga", 0.4983, 0.8335, 0.515], ["Ga", 0.4998, 0.3305, 0.5129], ["Ga", 0.6688, 0.669, 0.5128], ["Ga", 0.8334, 0.9997, 0.5152], ["Ga", 0.6667, 0.167, 0.5156], ["Ga", 0.8344, 0.5006, 0.5142], ["Ga", 0.001, 0.834, 0.5138], ["Ga", 0.9982, 0.3323, 0.5145], ["N", 0.0, 0.5, 0.5012], ["N", 0.1667, 0.8333, 0.5012], ["N", 0.0, 0.0, 0.5012], ["N", 0.1667, 0.3333, 0.5012], ["N", 0.3333, 0.6667, 0.5012], ["N", 0.3333, 0.1667, 0.5012], ["N", 0.5, 0.5, 0.5012], ["N", 0.6667, 0.8333, 0.5012], ["N", 0.5, 0.0, 0.5012], ["N", 0.6667, 0.3333, 0.5012], ["N", 0.8333, 0.6667, 0.5012], ["N", 0.8333, 0.1667, 0.5012], ["Ga", 0.0, 0.5, 0.4617], ["Ga", 0.1667, 0.8333, 0.4617], ["Ga", 0.0, 0.0, 0.4617], ["Ga", 0.1667, 0.3333, 0.4617], ["Ga", 0.3333, 0.6667, 0.4617], ["Ga", 0.3333, 0.1667, 0.4617], ["Ga", 0.5, 0.5, 0.4617], ["Ga", 0.6667, 0.8333, 0.4617], ["Ga", 0.5, 0.0, 0.4617], ["Ga", 0.6667, 0.3333, 0.4617], ["Ga", 0.8333, 0.6667, 0.4617], ["Ga", 0.8333, 0.1667, 0.4617], ["N", 0.1667, 0.6667, 0.4488], ["N", 0.3333, 1.0, 0.4488], ["N", 0.1667, 0.1667, 0.4488], ["N", 0.3333, 0.5, 0.4488], ["N", 0.5, 0.8333, 0.4488], ["N", 0.5, 0.3333, 0.4488], ["N", 0.6667, 0.6667, 0.4488], ["N", 0.8333, 1.0, 0.4488], ["N", 0.6667, 0.1667, 0.4488], ["N", 0.8333, 0.5, 0.4488], ["N", 0.0, 0.8333, 0.4488], ["N", 1.0, 0.3333, 0.4488], ["Ga", 0.1667, 0.6667, 0.4092], ["Ga", 0.3333, 1.0, 0.4092], ["Ga", 0.1667, 0.1667, 0.4092], ["Ga", 0.3333, 0.5, 0.4092], ["Ga", 0.5, 0.8333, 0.4092], ["Ga", 0.5, 0.3333, 0.4092], ["Ga", 0.6667, 0.6667, 0.4092], ["Ga", 0.8333, 1.0, 0.4092], ["Ga", 0.6667, 0.1667, 0.4092], ["Ga", 0.8333, 0.5, 0.4092], ["Ga", 0.0, 0.8333, 0.4092], ["Ga", 1.0, 0.3333, 0.4092], ["N", 0.0, 0.5, 0.3963], ["N", 0.1667, 0.8333, 0.3963], ["N", 0.0, 0.0, 0.3963], ["N", 0.1667, 0.3333, 0.3963], ["N", 0.3333, 0.6667, 0.3963], ["N", 0.3333, 0.1667, 0.3963], ["N", 0.5, 0.5, 0.3963], ["N", 0.6667, 0.8333, 0.3963], ["N", 0.5, 0.0, 0.3963], ["N", 0.6667, 0.3333, 0.3963], ["N", 0.8333, 0.6667, 0.3963], ["N", 0.8333, 0.1667, 0.3963], ["Ga", 0.0, 0.5, 0.3568], ["Ga", 0.1667, 0.8333, 0.3568], ["Ga", 0.0, 0.0, 0.3568], ["Ga", 0.1667, 0.3333, 0.3568], ["Ga", 0.3333, 0.6667, 0.3568], ["Ga", 0.3333, 0.1667, 0.3568], ["Ga", 0.5, 0.5, 0.3568], ["Ga", 0.6667, 0.8333, 0.3568], ["Ga", 0.5, 0.0, 0.3568], ["Ga", 0.6667, 0.3333, 0.3568], ["Ga", 0.8333, 0.6667, 0.3568], ["Ga", 0.8333, 0.1667, 0.3568], ["N", 0.1667, 0.6667, 0.3439], ["N", 0.3333, 1.0, 0.3439], ["N", 0.1667, 0.1667, 0.3439], ["N", 0.3333, 0.5, 0.3439], ["N", 0.5, 0.8333, 0.3439], ["N", 0.5, 0.3333, 0.3439], ["N", 0.6667, 0.6667, 0.3439], ["N", 0.8333, 1.0, 0.3439], ["N", 0.6667, 0.1667, 0.3439], ["N", 0.8333, 0.5, 0.3439], ["N", 0.0, 0.8333, 0.3439], ["N", 1.0, 0.3333, 0.3439], ["H", 0.3333, 1.0, 0.3233], ["H", 0.1667, 0.1667, 0.3233], ["H", 0.3333, 0.5, 0.3233], ["H", 0.5, 0.8333, 0.3233], ["H", 0.6667, 0.6667, 0.3233], ["H", 0.6667, 0.1667, 0.3233], ["H", 0.8333, 0.5, 0.3233], ["H", 0.0, 0.8333, 0.3233], ["H", 1.0, 0.3333, 0.3233], ["Ga", 0.003, 0.498, 0.9973], ["Ga", 0.1709, 0.8344, 0.0009], ["Ga", 0.0049, 0.0006, 0.0007], ["Ga", 0.1731, 0.3356, 0.0011], ["Ga", 0.3386, 0.6655, 0.9982], ["Ga", 0.3353, 0.1639, 0.9988], ["Ga", 0.5054, 0.4997, 0.007], ["Ga", 0.6737, 0.8324, 0.999], ["Ga", 0.5051, 0.9985, 0.9996], ["Ga", 0.6747, 0.3338, 0.0006], ["Ga", 0.8394, 0.6692, 0.9975], ["Ga", 0.8421, 0.1661, 0.0014], ["N", 0.169, 0.6624, 0.012], ["N", 0.3387, 0.0014, 0.0136], ["N", 0.1725, 0.1676, 0.0132], ["N", 0.3395, 0.5022, 0.0134], ["N", 0.5052, 0.8308, 0.0125], ["N", 0.505, 0.3316, 0.0127], ["N", 0.6727, 0.6655, 0.0132], ["N", 0.838, 0.9995, 0.0138], ["N", 0.6731, 0.1662, 0.0131], ["N", 0.8388, 0.5026, 0.0119], ["N", 0.003, 0.8336, 0.0131], ["N", 0.0055, 0.3362, 0.0132], ["Ga", 0.1665, 0.6654, 0.0516], ["Ga", 0.3341, 0.0001, 0.0524], ["Ga", 0.1674, 0.1663, 0.0523], ["Ga", 0.3326, 0.501, 0.0532], ["Ga", 0.5006, 0.833, 0.0518], ["Ga", 0.5003, 0.3309, 0.053], ["Ga", 0.6698, 0.6689, 0.0529], ["Ga", 0.8339, 1.0, 0.0526], ["Ga", 0.6671, 0.1658, 0.0524], ["Ga", 0.835, 0.5012, 0.0516], ["Ga", 0.0004, 0.8333, 0.0522], ["Ga", 0.0003, 0.3345, 0.0524], ["N", 0.0, 0.5, 0.0654], ["N", 0.1667, 0.8333, 0.0654], ["N", 0.0, 0.0, 0.0654], ["N", 0.1667, 0.3333, 0.0654], ["N", 0.3333, 0.6667, 0.0654], ["N", 0.3333, 0.1667, 0.0654], ["N", 0.5, 0.5, 0.0654], ["N", 0.6667, 0.8333, 0.0654], ["N", 0.5, 0.0, 0.0654], ["N", 0.6667, 0.3333, 0.0654], ["N", 0.8333, 0.6667, 0.0654], ["N", 0.8333, 0.1667, 0.0654], ["Ga", 0.0, 0.5, 0.1049], ["Ga", 0.1667, 0.8333, 0.1049], ["Ga", 0.0, 0.0, 0.1049], ["Ga", 0.1667, 0.3333, 0.1049], ["Ga", 0.3333, 0.6667, 0.1049], ["Ga", 0.3333, 0.1667, 0.1049], ["Ga", 0.5, 0.5, 0.1049], ["Ga", 0.6667, 0.8333, 0.1049], ["Ga", 0.5, 0.0, 0.1049], ["Ga", 0.6667, 0.3333, 0.1049], ["Ga", 0.8333, 0.6667, 0.1049], ["Ga", 0.8333, 0.1667, 0.1049], ["N", 0.1667, 0.6667, 0.1178], ["N", 0.3333, 1.0, 0.1178], ["N", 0.1667, 0.1667, 0.1178], ["N", 0.3333, 0.5, 0.1178], ["N", 0.5, 0.8333, 0.1178], ["N", 0.5, 0.3333, 0.1178], ["N", 0.6667, 0.6667, 0.1178], ["N", 0.8333, 1.0, 0.1178], ["N", 0.6667, 0.1667, 0.1178], ["N", 0.8333, 0.5, 0.1178], ["N", 0.0, 0.8333, 0.1178], ["N", 1.0, 0.3333, 0.1178], ["Ga", 0.1667, 0.6667, 0.1573], ["Ga", 0.3333, 1.0, 0.1573], ["Ga", 0.1667, 0.1667, 0.1573], ["Ga", 0.3333, 0.5, 0.1573], ["Ga", 0.5, 0.8333, 0.1573], ["Ga", 0.5, 0.3333, 0.1573], ["Ga", 0.6667, 0.6667, 0.1573], ["Ga", 0.8333, 1.0, 0.1573], ["Ga", 0.6667, 0.1667, 0.1573], ["Ga", 0.8333, 0.5, 0.1573], ["Ga", 0.0, 0.8333, 0.1573], ["Ga", 1.0, 0.3333, 0.1573], ["N", 0.0, 0.5, 0.1703], ["N", 0.1667, 0.8333, 0.1703], ["N", 0.0, 0.0, 0.1703], ["N", 0.1667, 0.3333, 0.1703], ["N", 0.3333, 0.6667, 0.1703], ["N", 0.3333, 0.1667, 0.1703], ["N", 0.5, 0.5, 0.1703], ["N", 0.6667, 0.8333, 0.1703], ["N", 0.5, 0.0, 0.1703], ["N", 0.6667, 0.3333, 0.1703], ["N", 0.8333, 0.6667, 0.1703], ["N", 0.8333, 0.1667, 0.1703], ["Ga", 0.0, 0.5, 0.2098], ["Ga", 0.1667, 0.8333, 0.2098], ["Ga", 0.0, 0.0, 0.2098], ["Ga", 0.1667, 0.3333, 0.2098], ["Ga", 0.3333, 0.6667, 0.2098], ["Ga", 0.3333, 0.1667, 0.2098], ["Ga", 0.5, 0.5, 0.2098], ["Ga", 0.6667, 0.8333, 0.2098], ["Ga", 0.5, 0.0, 0.2098], ["Ga", 0.6667, 0.3333, 0.2098], ["Ga", 0.8333, 0.6667, 0.2098], ["Ga", 0.8333, 0.1667, 0.2098], ["N", 0.1667, 0.6667, 0.2227], ["N", 0.3333, 1.0, 0.2227], ["N", 0.1667, 0.1667, 0.2227], ["N", 0.3333, 0.5, 0.2227], ["N", 0.5, 0.8333, 0.2227], ["N", 0.5, 0.3333, 0.2227], ["N", 0.6667, 0.6667, 0.2227], ["N", 0.8333, 1.0, 0.2227], ["N", 0.6667, 0.1667, 0.2227], ["N", 0.8333, 0.5, 0.2227], ["N", 0.0, 0.8333, 0.2227], ["N", 1.0, 0.3333, 0.2227], ["H", 0.3333, 1.0, 0.2433], ["H", 0.1667, 0.1667, 0.2433], ["H", 0.3333, 0.5, 0.2433], ["H", 0.5, 0.8333, 0.2433], ["H", 0.6667, 0.6667, 0.2433], ["H", 0.6667, 0.1667, 0.2433], ["H", 0.8333, 0.5, 0.2433], ["H", 0.0, 0.8333, 0.2433], ["H", 1.0, 0.3333, 0.2433], ["Ga", 0.3809, 0.7651, 0.8317], ["O", 0.0124, 0.0162, 0.9631], ["O", 0.1221, 0.5039, 0.6731], ["Ga", 0.8311, 0.3115, 0.9468], ["O", 0.6854, 0.4786, 0.7706], ["N", 0.704, 0.8416, 0.7077], ["O", 0.3205, 0.6093, 0.8894], ["Ca", 0.9728, 0.2765, 0.6333], ["O", 0.6841, 0.8841, 0.7969], ["Ga", 0.8673, 0.9688, 0.7258], ["O", 0.3583, 0.1762, 0.9621], ["Ga", 0.3633, 0.7935, 0.891], ["Ca", 0.6465, 0.7737, 0.8867], ["O", 0.0075, 0.8574, 0.9177], ["O", 0.5632, 0.5274, 0.7224], ["O", 0.057, 0.0248, 0.603], ["Ca", 0.1981, 0.0164, 0.7837], ["O", 0.7657, 0.209, 0.916], ["O", 0.2836, 0.3671, 0.7244], ["Ga", 0.0649, 0.5766, 0.7554], ["O", 0.2132, 0.7911, 0.7123], ["Ca", 0.4778, 0.8317, 0.6259], ["Ga", 0.1892, 0.2, 0.6171], ["Ga", 0.6478, 0.0681, 0.7455], ["O", 0.546, 0.8606, 0.6689], ["O", 0.4606, 0.6238, 0.7697], ["Ga", 0.2415, 0.6762, 0.6876], ["O", 0.8239, 0.6798, 0.6022], ["Ca", 0.6656, 0.2083, 0.6197], ["Ga", 0.2369, 0.213, 0.8249], ["O", 0.8789, 0.0443, 0.6584], ["O", 0.3957, 0.097, 0.6855], ["Ga", 0.6683, 0.7622, 0.8257], ["N", 0.5031, 0.9965, 0.9615], ["O", 0.6261, 0.7812, 0.6031], ["O", 0.487, 0.163, 0.9129], ["Ca", 0.0793, 0.2552, 0.7498], ["Ga", 0.235, 0.921, 0.6847], ["Ca", 0.2278, 0.0155, 0.9266], ["Ga", 0.9096, 0.7429, 0.665], ["Ca", 0.4808, 0.4551, 0.7936], ["O", 0.9757, 0.4772, 0.9593], ["O", 0.2008, 0.6261, 0.8234], ["O", 0.3104, 0.3971, 0.8357], ["Ga", 0.8713, 0.8484, 0.9429], ["Ca", 0.297, 0.4283, 0.68], ["O", 0.7171, 0.6446, 0.8097], ["Ca", 0.0222, 0.6802, 0.9355], ["Ga", 0.6115, 0.4709, 0.6907], ["O", 0.9191, 0.5973, 0.6494], ["Ca", 0.8921, 0.4587, 0.6868], ["N", 0.1614, 0.4858, 0.7587], ["N", 0.4828, 0.8835, 0.7454], ["O", 0.2716, 0.8073, 0.66], ["N", 0.5007, 0.7019, 0.8438], ["Ga", 0.2974, 0.8698, 0.7472], ["Ca", 0.1412, 0.4152, 0.8059], ["Ga", 0.5334, 0.8465, 0.7085], ["Ca", 0.8799, 0.7145, 0.7752], ["O", 0.5516, 0.9204, 0.8985], ["O", 0.6765, 0.313, 0.9629], ["O", 0.3175, 0.044, 0.7474], ["O", 0.6272, 0.3263, 0.711], ["Ga", 0.8507, 0.5354, 0.6141], ["N", 0.132, 0.7599, 0.7706], ["Ga", 0.9721, 0.9183, 0.8301], ["O", 0.26, 0.8106, 0.9173], ["Ca", 0.0093, 0.0307, 0.8885], ["O", 0.4762, 0.0112, 0.6059], ["O", 0.9649, 0.215, 0.7944], ["Ga", 0.7395, 0.4854, 0.809], ["Ga", 0.5092, 0.163, 0.9496], ["O", 0.8015, 0.6177, 0.6941], ["Ca", 0.6886, 0.987, 0.9384], ["O", 0.7094, 0.8337, 0.9636], ["O", 0.3423, 0.195, 0.6046], ["Ga", 0.589, 0.167, 0.6876], ["Ga", 0.3922, 0.5317, 0.8634], ["Ca", 0.2947, 0.4536, 0.9247], ["O", 0.5021, 0.453, 0.663], ["O", 0.8085, 0.1215, 0.6057], ["O", 0.4385, 0.8842, 0.8025], ["O", 0.8713, 0.1773, 0.9632], ["O", 0.9604, 0.9385, 0.793], ["O", 0.1141, 0.2198, 0.9154], ["Ga", 0.3315, 0.5392, 0.7407], ["Ga", 0.7254, 0.6922, 0.7204], ["O", 0.6423, 0.0652, 0.7082], ["Ga", 0.7226, 0.8835, 0.6707], ["O", 0.2535, 0.2515, 0.7876], ["O", 0.806, 0.913, 0.9137], ["O", 0.817, 0.0579, 0.7516], ["O", 0.4701, 0.4748, 0.8894], ["Ca", 0.3861, 0.2333, 0.7248], ["O", 0.882, 0.8191, 0.7392], ["O", 0.855, 0.688, 0.961], ["O", 0.1472, 0.7957, 0.6029], ["O", 0.1837, 0.3443, 0.9647], ["O", 0.2412, 0.0621, 0.8806], ["O", 0.326, 0.1007, 0.8249], ["O", 0.1641, 0.2258, 0.654], ["O", 0.7245, 0.2654, 0.6627], ["O", 0.0281, 0.1076, 0.711], ["O", 0.9238, 0.5501, 0.8028], ["Ca", 0.5522, 0.1359, 0.8171], ["O", 0.0732, 0.0978, 0.8422], ["O", 0.3345, 0.8585, 0.858], ["O", 0.3207, 0.6451, 0.6056], ["O", 0.0899, 0.8379, 0.8305], ["O", 0.7601, 0.7596, 0.6516], ["O", 0.6595, 0.398, 0.6036], ["O", 0.8145, 0.8538, 0.8508], ["O", 0.1841, 0.8352, 0.9644], ["Ca", 0.8416, 0.924, 0.6172], ["Ga", 0.5082, 0.8055, 0.7778], ["Ga", 0.0441, 0.0686, 0.6747], ["Ca", 0.468, 0.2736, 0.8733], ["Ca", 0.1382, 0.6263, 0.628], ["Ga", 0.859, 0.0348, 0.7884], ["O", 0.3742, 0.6522, 0.7069], ["N", 0.9466, 0.4434, 0.6053], ["Ca", 0.6059, 0.5782, 0.6236], ["Ga", 0.3412, 0.8288, 0.9512], ["O", 0.1498, 0.3277, 0.6033], ["Ga", 0.2489, 0.9646, 0.8527], ["Ga", 0.7242, 0.3767, 0.7471], ["Ga", 0.6066, 0.1152, 0.8941], ["O", 0.3403, 0.667, 0.9609], ["O", 0.5913, 0.1632, 0.8606], ["O", 0.9047, 0.4815, 0.7345], ["Ca", 0.2661, 0.9792, 0.6252], ["N", 0.076, 0.9169, 0.6699], ["Ga", 0.1034, 0.7004, 0.8084], ["O", 0.6611, 0.2105, 0.7653], ["O", 0.5809, 0.3528, 0.8229], ["Ga", 0.0429, 0.186, 0.9489]]}, "structure_after_r2scan": {"lattice_angstrom": [[9.567, 5.524, 0.0], [-9.567, 5.524, 0.0], [0.0, 0.0, 49.521]], "sites_fractional": [["Ga", 0.9911, 0.4895, 0.5686], ["Ga", 0.1594, 0.8247, 0.5672], ["Ga", 0.0104, 0.0055, 0.5659], ["Ga", 0.1611, 0.3347, 0.5661], ["Ga", 0.3254, 0.6645, 0.569], ["Ga", 0.3313, 0.1685, 0.5671], ["Ga", 0.495, 0.4987, 0.5576], ["Ga", 0.6534, 0.8259, 0.5668], ["Ga", 0.4919, 0.0027, 0.5684], ["Ga", 0.667, 0.3483, 0.5668], ["Ga", 0.8331, 0.6734, 0.5651], ["Ga", 0.8296, 0.1618, 0.5691], ["N", 0.1593, 0.6579, 0.5538], ["N", 0.3265, 0.9998, 0.5543], ["N", 0.17, 0.1733, 0.5528], ["N", 0.3289, 0.5012, 0.5534], ["N", 0.4923, 0.8354, 0.5545], ["N", 0.4962, 0.3317, 0.5526], ["N", 0.6625, 0.6662, 0.5521], ["N", 0.8306, 0.9935, 0.5554], ["N", 0.6639, 0.1726, 0.5562], ["N", 0.8332, 0.5059, 0.5529], ["N", 0.0002, 0.8363, 0.5529], ["N", 0.9926, 0.3261, 0.5534], ["Ga", 0.1652, 0.6651, 0.5149], ["Ga", 0.3323, 0.9993, 0.5149], ["Ga", 0.1673, 0.1676, 0.5139], ["Ga", 0.3298, 0.5006, 0.5134], ["Ga", 0.4982, 0.8337, 0.515], ["Ga", 0.4997, 0.3305, 0.513], ["Ga", 0.6688, 0.669, 0.5128], ["Ga", 0.8334, 0.9997, 0.5152], ["Ga", 0.6666, 0.1672, 0.5156], ["Ga", 0.8344, 0.5008, 0.5142], ["Ga", 0.001, 0.8342, 0.514], ["Ga", 0.9982, 0.3325, 0.5145], ["N", 0.0, 0.5, 0.5012], ["N", 0.1667, 0.8333, 0.5012], ["N", 0.0, 0.0, 0.5012], ["N", 0.1667, 0.3333, 0.5012], ["N", 0.3333, 0.6667, 0.5012], ["N", 0.3333, 0.1667, 0.5012], ["N", 0.5, 0.5, 0.5012], ["N", 0.6667, 0.8333, 0.5012], ["N", 0.5, 0.0, 0.5012], ["N", 0.6667, 0.3333, 0.5012], ["N", 0.8333, 0.6667, 0.5012], ["N", 0.8333, 0.1667, 0.5012], ["Ga", 0.0, 0.5, 0.4617], ["Ga", 0.1667, 0.8333, 0.4617], ["Ga", 0.0, 0.0, 0.4617], ["Ga", 0.1667, 0.3333, 0.4617], ["Ga", 0.3333, 0.6667, 0.4617], ["Ga", 0.3333, 0.1667, 0.4617], ["Ga", 0.5, 0.5, 0.4617], ["Ga", 0.6667, 0.8333, 0.4617], ["Ga", 0.5, 0.0, 0.4617], ["Ga", 0.6667, 0.3333, 0.4617], ["Ga", 0.8333, 0.6667, 0.4617], ["Ga", 0.8333, 0.1667, 0.4617], ["N", 0.1667, 0.6667, 0.4488], ["N", 0.3333, 1.0, 0.4488], ["N", 0.1667, 0.1667, 0.4488], ["N", 0.3333, 0.5, 0.4488], ["N", 0.5, 0.8333, 0.4488], ["N", 0.5, 0.3333, 0.4488], ["N", 0.6667, 0.6667, 0.4488], ["N", 0.8333, 1.0, 0.4488], ["N", 0.6667, 0.1667, 0.4488], ["N", 0.8333, 0.5, 0.4488], ["N", 0.0, 0.8333, 0.4488], ["N", 1.0, 0.3333, 0.4488], ["Ga", 0.1667, 0.6667, 0.4092], ["Ga", 0.3333, 1.0, 0.4092], ["Ga", 0.1667, 0.1667, 0.4092], ["Ga", 0.3333, 0.5, 0.4092], ["Ga", 0.5, 0.8333, 0.4092], ["Ga", 0.5, 0.3333, 0.4092], ["Ga", 0.6667, 0.6667, 0.4092], ["Ga", 0.8333, 1.0, 0.4092], ["Ga", 0.6667, 0.1667, 0.4092], ["Ga", 0.8333, 0.5, 0.4092], ["Ga", 0.0, 0.8333, 0.4092], ["Ga", 1.0, 0.3333, 0.4092], ["N", 0.0, 0.5, 0.3963], ["N", 0.1667, 0.8333, 0.3963], ["N", 0.0, 0.0, 0.3963], ["N", 0.1667, 0.3333, 0.3963], ["N", 0.3333, 0.6667, 0.3963], ["N", 0.3333, 0.1667, 0.3963], ["N", 0.5, 0.5, 0.3963], ["N", 0.6667, 0.8333, 0.3963], ["N", 0.5, 0.0, 0.3963], ["N", 0.6667, 0.3333, 0.3963], ["N", 0.8333, 0.6667, 0.3963], ["N", 0.8333, 0.1667, 0.3963], ["Ga", 0.0, 0.5, 0.3568], ["Ga", 0.1667, 0.8333, 0.3568], ["Ga", 0.0, 0.0, 0.3568], ["Ga", 0.1667, 0.3333, 0.3568], ["Ga", 0.3333, 0.6667, 0.3568], ["Ga", 0.3333, 0.1667, 0.3568], ["Ga", 0.5, 0.5, 0.3568], ["Ga", 0.6667, 0.8333, 0.3568], ["Ga", 0.5, 0.0, 0.3568], ["Ga", 0.6667, 0.3333, 0.3568], ["Ga", 0.8333, 0.6667, 0.3568], ["Ga", 0.8333, 0.1667, 0.3568], ["N", 0.1667, 0.6667, 0.3439], ["N", 0.3333, 1.0, 0.3439], ["N", 0.1667, 0.1667, 0.3439], ["N", 0.3333, 0.5, 0.3439], ["N", 0.5, 0.8333, 0.3439], ["N", 0.5, 0.3333, 0.3439], ["N", 0.6667, 0.6667, 0.3439], ["N", 0.8333, 1.0, 0.3439], ["N", 0.6667, 0.1667, 0.3439], ["N", 0.8333, 0.5, 0.3439], ["N", 0.0, 0.8333, 0.3439], ["N", 1.0, 0.3333, 0.3439], ["H", 0.3333, 1.0, 0.3233], ["H", 0.1667, 0.1667, 0.3233], ["H", 0.3333, 0.5, 0.3233], ["H", 0.5, 0.8333, 0.3233], ["H", 0.6667, 0.6667, 0.3233], ["H", 0.6667, 0.1667, 0.3233], ["H", 0.8333, 0.5, 0.3233], ["H", 0.0, 0.8333, 0.3233], ["H", 1.0, 0.3333, 0.3233], ["Ga", 0.0013, 0.4979, 0.9972], ["Ga", 0.1691, 0.8345, 0.0011], ["Ga", 0.0032, 0.0007, 0.0005], ["Ga", 0.1719, 0.3359, 0.0009], ["Ga", 0.3369, 0.6659, 0.9981], ["Ga", 0.3334, 0.1638, 0.999], ["Ga", 0.5045, 0.5002, 0.0069], ["Ga", 0.672, 0.8328, 0.9991], ["Ga", 0.5031, 0.9984, 0.9994], ["Ga", 0.6727, 0.3339, 0.0005], ["Ga", 0.8378, 0.6692, 0.9976], ["Ga", 0.8401, 0.1661, 0.0013], ["N", 0.1674, 0.6624, 0.012], ["N", 0.3373, 0.0013, 0.0136], ["N", 0.1708, 0.1678, 0.0131], ["N", 0.3382, 0.5026, 0.0132], ["N", 0.5036, 0.8311, 0.0124], ["N", 0.5036, 0.3318, 0.0128], ["N", 0.6719, 0.6662, 0.0132], ["N", 0.8369, 0.9999, 0.0137], ["N", 0.6717, 0.1663, 0.013], ["N", 0.8375, 0.5024, 0.0119], ["N", 0.0015, 0.8341, 0.0131], ["N", 0.0042, 0.3363, 0.013], ["Ga", 0.1662, 0.6653, 0.0515], ["Ga", 0.3339, 0.0001, 0.0523], ["Ga", 0.1671, 0.1662, 0.0522], ["Ga", 0.3323, 0.501, 0.053], ["Ga", 0.5004, 0.8331, 0.0517], ["Ga", 0.5001, 0.3309, 0.0529], ["Ga", 0.6698, 0.669, 0.0528], ["Ga", 0.8338, 0.0001, 0.0525], ["Ga", 0.6669, 0.1657, 0.0523], ["Ga", 0.8349, 0.5012, 0.0516], ["Ga", 0.0002, 0.8335, 0.0522], ["Ga", 0.0001, 0.3345, 0.0522], ["N", 0.0, 0.5, 0.0654], ["N", 0.1667, 0.8333, 0.0654], ["N", 0.0, 0.0, 0.0654], ["N", 0.1667, 0.3333, 0.0654], ["N", 0.3333, 0.6667, 0.0654], ["N", 0.3333, 0.1667, 0.0654], ["N", 0.5, 0.5, 0.0654], ["N", 0.6667, 0.8333, 0.0654], ["N", 0.5, 0.0, 0.0654], ["N", 0.6667, 0.3333, 0.0654], ["N", 0.8333, 0.6667, 0.0654], ["N", 0.8333, 0.1667, 0.0654], ["Ga", 0.0, 0.5, 0.1049], ["Ga", 0.1667, 0.8333, 0.1049], ["Ga", 0.0, 0.0, 0.1049], ["Ga", 0.1667, 0.3333, 0.1049], ["Ga", 0.3333, 0.6667, 0.1049], ["Ga", 0.3333, 0.1667, 0.1049], ["Ga", 0.5, 0.5, 0.1049], ["Ga", 0.6667, 0.8333, 0.1049], ["Ga", 0.5, 0.0, 0.1049], ["Ga", 0.6667, 0.3333, 0.1049], ["Ga", 0.8333, 0.6667, 0.1049], ["Ga", 0.8333, 0.1667, 0.1049], ["N", 0.1667, 0.6667, 0.1178], ["N", 0.3333, 1.0, 0.1178], ["N", 0.1667, 0.1667, 0.1178], ["N", 0.3333, 0.5, 0.1178], ["N", 0.5, 0.8333, 0.1178], ["N", 0.5, 0.3333, 0.1178], ["N", 0.6667, 0.6667, 0.1178], ["N", 0.8333, 1.0, 0.1178], ["N", 0.6667, 0.1667, 0.1178], ["N", 0.8333, 0.5, 0.1178], ["N", 0.0, 0.8333, 0.1178], ["N", 1.0, 0.3333, 0.1178], ["Ga", 0.1667, 0.6667, 0.1573], ["Ga", 0.3333, 1.0, 0.1573], ["Ga", 0.1667, 0.1667, 0.1573], ["Ga", 0.3333, 0.5, 0.1573], ["Ga", 0.5, 0.8333, 0.1573], ["Ga", 0.5, 0.3333, 0.1573], ["Ga", 0.6667, 0.6667, 0.1573], ["Ga", 0.8333, 1.0, 0.1573], ["Ga", 0.6667, 0.1667, 0.1573], ["Ga", 0.8333, 0.5, 0.1573], ["Ga", 0.0, 0.8333, 0.1573], ["Ga", 1.0, 0.3333, 0.1573], ["N", 0.0, 0.5, 0.1703], ["N", 0.1667, 0.8333, 0.1703], ["N", 0.0, 0.0, 0.1703], ["N", 0.1667, 0.3333, 0.1703], ["N", 0.3333, 0.6667, 0.1703], ["N", 0.3333, 0.1667, 0.1703], ["N", 0.5, 0.5, 0.1703], ["N", 0.6667, 0.8333, 0.1703], ["N", 0.5, 0.0, 0.1703], ["N", 0.6667, 0.3333, 0.1703], ["N", 0.8333, 0.6667, 0.1703], ["N", 0.8333, 0.1667, 0.1703], ["Ga", 0.0, 0.5, 0.2098], ["Ga", 0.1667, 0.8333, 0.2098], ["Ga", 0.0, 0.0, 0.2098], ["Ga", 0.1667, 0.3333, 0.2098], ["Ga", 0.3333, 0.6667, 0.2098], ["Ga", 0.3333, 0.1667, 0.2098], ["Ga", 0.5, 0.5, 0.2098], ["Ga", 0.6667, 0.8333, 0.2098], ["Ga", 0.5, 0.0, 0.2098], ["Ga", 0.6667, 0.3333, 0.2098], ["Ga", 0.8333, 0.6667, 0.2098], ["Ga", 0.8333, 0.1667, 0.2098], ["N", 0.1667, 0.6667, 0.2227], ["N", 0.3333, 1.0, 0.2227], ["N", 0.1667, 0.1667, 0.2227], ["N", 0.3333, 0.5, 0.2227], ["N", 0.5, 0.8333, 0.2227], ["N", 0.5, 0.3333, 0.2227], ["N", 0.6667, 0.6667, 0.2227], ["N", 0.8333, 1.0, 0.2227], ["N", 0.6667, 0.1667, 0.2227], ["N", 0.8333, 0.5, 0.2227], ["N", 0.0, 0.8333, 0.2227], ["N", 1.0, 0.3333, 0.2227], ["H", 0.3333, 1.0, 0.2433], ["H", 0.1667, 0.1667, 0.2433], ["H", 0.3333, 0.5, 0.2433], ["H", 0.5, 0.8333, 0.2433], ["H", 0.6667, 0.6667, 0.2433], ["H", 0.6667, 0.1667, 0.2433], ["H", 0.8333, 0.5, 0.2433], ["H", 0.0, 0.8333, 0.2433], ["H", 1.0, 0.3333, 0.2433], ["Ga", 0.3673, 0.7673, 0.8315], ["O", 0.0069, 0.0159, 0.9629], ["O", 0.1145, 0.5047, 0.6729], ["Ga", 0.8259, 0.3104, 0.9467], ["O", 0.6703, 0.476, 0.7711], ["N", 0.6966, 0.8462, 0.7077], ["O", 0.3066, 0.6089, 0.8888], ["Ca", 0.9782, 0.2835, 0.633], ["O", 0.6696, 0.887, 0.797], ["Ga", 0.8598, 0.9729, 0.7259], ["O", 0.3536, 0.1747, 0.9623], ["Ga", 0.3538, 0.7947, 0.8906], ["Ca", 0.6341, 0.7687, 0.8863], ["O", 0.0016, 0.8573, 0.9179], ["O", 0.5549, 0.5337, 0.7227], ["O", 0.0528, 0.028, 0.6031], ["Ca", 0.1857, 0.0123, 0.7843], ["O", 0.7585, 0.2085, 0.9158], ["O", 0.2754, 0.3686, 0.725], ["Ga", 0.052, 0.5754, 0.7552], ["O", 0.2, 0.7878, 0.7127], ["Ca", 0.4762, 0.8319, 0.6255], ["Ga", 0.1881, 0.2005, 0.6174], ["Ga", 0.6359, 0.068, 0.7454], ["O", 0.5387, 0.8614, 0.6686], ["O", 0.4483, 0.6263, 0.7699], ["Ga", 0.2329, 0.6765, 0.6878], ["O", 0.8213, 0.68, 0.6022], ["Ca", 0.6657, 0.209, 0.6202], ["Ga", 0.2226, 0.2136, 0.8246], ["O", 0.8735, 0.0488, 0.6587], ["O", 0.3827, 0.0962, 0.6858], ["Ga", 0.6543, 0.7636, 0.8253], ["N", 0.4985, 0.996, 0.9612], ["O", 0.6241, 0.782, 0.6029], ["O", 0.4795, 0.1625, 0.9129], ["Ca", 0.0752, 0.2541, 0.7516], ["Ga", 0.2229, 0.9196, 0.6855], ["Ca", 0.2216, 0.0156, 0.9266], ["Ga", 0.9011, 0.7435, 0.6653], ["Ca", 0.4655, 0.4565, 0.7934], ["O", 0.9713, 0.4765, 0.9591], ["O", 0.1866, 0.6279, 0.8239], ["O", 0.2913, 0.3979, 0.8348], ["Ga", 0.8639, 0.8462, 0.9428], ["Ca", 0.2889, 0.4289, 0.6807], ["O", 0.7021, 0.6453, 0.8093], ["Ca", 0.0175, 0.6808, 0.9354], ["Ga", 0.601, 0.4719, 0.6916], ["O", 0.9118, 0.5984, 0.6495], ["Ca", 0.883, 0.4589, 0.687], ["N", 0.1493, 0.4853, 0.7587], ["N", 0.471, 0.8836, 0.7451], ["O", 0.2647, 0.8096, 0.6606], ["N", 0.4868, 0.7029, 0.8433], ["Ga", 0.2846, 0.8672, 0.7475], ["Ca", 0.1204, 0.4162, 0.807], ["Ga", 0.5244, 0.8479, 0.7084], ["Ca", 0.8669, 0.7131, 0.7749], ["O", 0.5432, 0.9199, 0.898], ["O", 0.672, 0.312, 0.9629], ["O", 0.303, 0.0405, 0.7476], ["O", 0.6121, 0.3258, 0.7118], ["Ga", 0.8469, 0.5348, 0.6143], ["N", 0.1185, 0.7575, 0.7708], ["Ga", 0.9582, 0.9187, 0.8299], ["O", 0.2537, 0.8121, 0.9174], ["Ca", 0.9996, 0.0296, 0.8885], ["O", 0.4774, 0.0129, 0.6057], ["O", 0.9516, 0.2139, 0.7952], ["Ga", 0.724, 0.4864, 0.8093], ["Ga", 0.5044, 0.1626, 0.9495], ["O", 0.7918, 0.6182, 0.6942], ["Ca", 0.683, 0.9862, 0.9378], ["O", 0.7036, 0.8332, 0.9635], ["O", 0.3397, 0.1933, 0.6047], ["Ga", 0.5763, 0.169, 0.6881], ["Ga", 0.3777, 0.5321, 0.8625], ["Ca", 0.282, 0.454, 0.924], ["O", 0.4945, 0.4555, 0.6633], ["O", 0.8106, 0.1256, 0.6057], ["O", 0.4233, 0.8863, 0.8023], ["O", 0.8664, 0.1769, 0.963], ["O", 0.9462, 0.938, 0.7928], ["O", 0.1032, 0.2205, 0.915], ["Ga", 0.3209, 0.5408, 0.7409], ["Ga", 0.718, 0.6967, 0.7202], ["O", 0.631, 0.0671, 0.7081], ["Ga", 0.7165, 0.8877, 0.6709], ["O", 0.239, 0.2479, 0.7871], ["O", 0.7958, 0.9065, 0.9133], ["O", 0.8066, 0.0604, 0.7516], ["O", 0.4608, 0.4777, 0.8879], ["Ca", 0.3712, 0.2295, 0.7253], ["O", 0.8738, 0.8223, 0.7392], ["O", 0.8503, 0.6875, 0.9612], ["O", 0.1495, 0.8039, 0.6032], ["O", 0.181, 0.3438, 0.9644], ["O", 0.2314, 0.0635, 0.8809], ["O", 0.3144, 0.1037, 0.8253], ["O", 0.1596, 0.2262, 0.6541], ["O", 0.7108, 0.2697, 0.6633], ["O", 0.0234, 0.1101, 0.7115], ["O", 0.9086, 0.5502, 0.8037], ["Ca", 0.5406, 0.1387, 0.8171], ["O", 0.0611, 0.097, 0.8424], ["O", 0.3227, 0.861, 0.8581], ["O", 0.3159, 0.6476, 0.6054], ["O", 0.0781, 0.8406, 0.8301], ["O", 0.7536, 0.7629, 0.6518], ["O", 0.6578, 0.3971, 0.6035], ["O", 0.8004, 0.8524, 0.8504], ["O", 0.1786, 0.8343, 0.9646], ["Ca", 0.8387, 0.9279, 0.6176], ["Ga", 0.4943, 0.8075, 0.7779], ["Ga", 0.0373, 0.0704, 0.6751], ["Ca", 0.4592, 0.2743, 0.8732], ["Ca", 0.1355, 0.6322, 0.6283], ["Ga", 0.8448, 0.0345, 0.7884], ["O", 0.3654, 0.6527, 0.7069], ["N", 0.9469, 0.4476, 0.6055], ["Ca", 0.6032, 0.5803, 0.6243], ["Ga", 0.3356, 0.8287, 0.9512], ["O", 0.1545, 0.3316, 0.6033], ["Ga", 0.2367, 0.9663, 0.8527], ["Ga", 0.7104, 0.3758, 0.7475], ["Ga", 0.5986, 0.115, 0.8939], ["O", 0.3359, 0.6671, 0.9607], ["O", 0.5833, 0.1646, 0.8604], ["O", 0.8905, 0.4811, 0.7348], ["Ca", 0.271, 0.9834, 0.6264], ["N", 0.0666, 0.9173, 0.6701], ["Ga", 0.0883, 0.7002, 0.8086], ["O", 0.6469, 0.2088, 0.7654], ["O", 0.5659, 0.3548, 0.8237], ["Ga", 0.0382, 0.1862, 0.949]]}, "definitions": "The barrier for holes is the channel's valence edge less the insulator's, and that for electrons is the insulator's conduction edge less the channel's. By our own rule, the glass's valence edge passes over one filled level for every 20 anions, which in oxides usually puts it 0.2 to 0.7 eV under the highest, and with nitrogen can put it further. Its conduction edge passes over up to as many empty levels that are spread over fewer than ten atoms.", "run_times": ["r²SCAN and HSE06 on the channel's crystal (4 atoms): 11 s on 16 vCPUs (Intel Xeon).", "melt, quench and vibrations of the glass with PET-MAD, 6 runs (123 atoms): 1,200 to 4,309 s each on 4 vCPUs (AMD EPYC, Intel Xeon).", "r²SCAN relaxation of the glass in the DFT code, 6 runs (123 atoms): 210 to 453 s each on 16 vCPUs (AMD EPYC, Intel Xeon).", "levels of the glass in the DFT code, once with HSE06 and twice with dielectric-dependent PBE0, 6 runs (123 atoms): 663 to 2,049 s each on 16 vCPUs (Intel Xeon).", "melt and quench of the insulator on the channel with PET-MAD, 10 runs (304 atoms): 701 to 2,039 s each on 16 vCPUs (AMD EPYC, Intel Xeon).", "r²SCAN relaxation of the stack in the DFT code, 10 runs (394 atoms): 457 to 940 s each on 16 vCPUs (Intel Xeon)."]}